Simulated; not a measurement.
{"formula": "Ba3IrN3", "space_group": "P6_3/m", "property": "Mössbauer parameters", "of": {"nucleus": "193Ir"}, "method": {"name": "r²SCAN", "program": "dft", "known_error": "These runs use the DFT code's usual PAW data, as the ground state did."}, "notes": ["The hyperfine field rests on the calculated magnetic order, leaves out its orbital and dipolar parts, which can be as large, and isn't given as a value. It has hardly been tested at this nucleus, and may be several times off.", "Spin–orbit coupling is left out, which can move the gradients at and beside Ir. In our tests it moved some heavy elements' by next to nothing, and Bi's in Bi₂Se₃ by over half.", "The gradients are those of the magnetic state, whose order, uneven filling of the orbitals or slight distortion can give a site a gradient or an asymmetry that the structure's symmetry forbids.", "The remaining notes are on the crystal's structure and ground state.", "r²SCAN can give a metal moments that are too large, or that the real one lacks, and can choose the wrong order."], "structure": {"cell": {"a": 8.127, "c": 5.585}, "sites": [["Ba", "6h", 0.3634, 0.1007, 0.25], ["Ir", "2c", "1/3", "2/3", 0.25], ["N", "6h", 0.1134, 0.6849, 0.25]], "relaxed_in": "r²SCAN", "starting_structure": "a calculated one from the Materials Project"}, "values": {"sites": {"Ir": {"isomer_shift_mm_per_s": 2.22, "quadrupole_splitting_mm_per_s": 0.56, "Vzz_1e21_V_per_m2": 3.6, "asymmetry": 0, "Vzz_axis": "along c", "contact_hyperfine_field_T": null}}}, "ground_state": {"method": "r²SCAN", "program": "dft", "energy_above_hull_meV_per_atom": 52, "magnetic_order": "antiferromagnetic"}, "notes_on_the_results": {"notes": ["The parameters are for atoms at rest. Velocities are for the γ ray of 73 keV. The splitting has the sign of eQVzz, for the ground level's tabulated quadrupole moment Q of +751 mb (Stone, IAEA, INDC(NDS)-0833, 2021).", "At Ir the calculation gives a contact hyperfine field of size 11.1 T.", "The isomer shift is against Ir metal, from the density at the nucleus by a straight line that is fitted to the measured shifts of 7 sites. So few sites make the known error itself unsure, and five of them are complex ions, which we calculated in salts of our own choice."]}, "run_times": {"this_property": ["r²SCAN single point with electric field gradients (14 atoms, 768 k-points, spin-polarised): 2.0 min on 16 vCPUs (Intel Xeon).", "r²SCAN single point with electric field gradients on a coarser k-mesh as a check (14 atoms, 324 k-points, spin-polarised): 2.9 min on 4 vCPUs (Intel Xeon).", "Together these used 43 vCPU-minutes."]}}